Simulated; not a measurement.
{"formula": "Mn8O21", "space_group": "P-1", "property": "altermagnetism and spin splitting", "method": {"name": "r²SCAN+U (U = 1.7 eV on Mn)", "program": "dft", "known_error": "Its classing of a given order agreed with a second analysis for all 137 antiferromagnets in our tests, so it is as sure as the calculated order and structure."}, "notes": ["The remaining notes are on the crystal's structure and ground state.", "In our tests on oxides, the gap in r²SCAN with a U missed measured ones by 0.5 eV on average, and was about as often too wide as too narrow.", "r²SCAN+U can choose the wrong magnetic order, or give one to a crystal that really has none."], "caution": "The crystal's structure or ground state is in some doubt; see the notes after the results.", "values": {"is_altermagnet": false, "largest_spin_moment_within_a_sphere_μB": 2.77}, "structure": {"cell": {"a": 5.181, "b": 6.41, "c": 12.038, "alpha": 74.06, "beta": 86.98, "gamma": 79.98}, "sites": [["Mn", "2i", 0.2105, 0.6357, 0.7416], ["Mn", "2i", 0.1859, 0.7708, 0.3849], ["Mn", "2i", 0.226, 0.8005, 0.9623], ["Mn", "2i", 0.3176, 0.2186, 0.4393], ["O", "1a", 0, 0, 0], ["O", "2i", -0.0113, 0.2654, 0.377], ["O", "2i", 0.0748, 0.7807, 0.8403], ["O", "2i", 0.1267, 0.1628, 0.5921], ["O", "2i", 0.2418, 0.3808, 0.7921], ["O", "2i", 0.2588, 0.8215, 0.2551], ["O", "2i", 0.2465, 0.5765, 0.0574], ["O", "2i", 0.2894, 0.5051, 0.4498], ["O", "2i", 0.3693, 0.8987, 0.4565], ["O", "2i", 0.5024, 0.7317, 0.6981], ["O", "2i", 0.4918, 0.8815, 0.9231]], "relaxed_in": "r²SCAN+U (U = 1.7 eV on Mn)", "starting_structure": "a guess, made by putting other elements into another crystal's structure, and relaxing or resizing it with learned potentials"}, "ground_state": {"method": "r²SCAN+U", "program": "dft", "energy_above_hull_meV_per_atom": 421, "magnetic_order": "antiferromagnetic"}, "notes_on_the_results": {"notes": ["In the calculated order, spins are parallel out to 3.30 Å, and opposed in all of the Mn2–Mn4 pairs at 3.37 Å and in none of the Mn1–Mn4 pairs at 3.42 Å. An element's sites are numbered as they come in the structure. The real crystal's pattern can be another.", "It isn't an altermagnet, since a translation takes one spin's atoms to the other's, which makes the two spins' bands the same at every k-point. None of the orders that were searched is one.", "The remaining notes are on the crystal's structure and ground state.", "The crystal's relaxation moved far from the starting structure."]}}